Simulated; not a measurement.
{"formula": "ScCu4Zn4", "space_group": "I4/mmm", "property": "plasma frequency and Fermi velocity", "method": {"name": "r²SCAN", "program": "The DFT code and BoltzTraP2 26.3.1", "known_error": "In our tests on 28 metals, its plasma frequencies missed the measured ones by 13% in the median and were mostly too high, most of all in the magnets Fe and FeSn, at 1.7 and 2.6 times the measured."}, "notes": ["BoltzTraP2 interpolated the bands from 2730 irreducible k-points. The sums over the Fermi surface are at 300 K, without spin–orbit coupling. The plasma frequency is Drude's, unscreened. All electrons are taken to have one mean free path λ, which isn't calculated. Correlations that make electrons heavier are left out."], "structure": {"cell": {"a": 8.469, "c": 3.432}, "sites": [["Sc", "2a", 0, 0, 0], ["Cu", "8h", 0.3257, 0.3257, 0], ["Zn", "8i", 0.33, 0, 0]], "relaxed_in": "r²SCAN", "starting_structure": "a calculated one from the Alexandria database"}, "values": {"plasma_frequency_eV": 6.03, "rms_fermi_velocity_1e5_m_per_s": 7.36, "resistivity_times_mean_free_path_1e-16_ohm_m2": 10.6, "lowest_plasma_frequency_eV": 5.39, "highest_plasma_frequency_eV": 7.14, "resistivity_times_mean_free_path_along_best_axis_1e-16_ohm_m2": 8.12, "resistivity_times_mean_free_path_along_worst_axis_1e-16_ohm_m2": 12.5}, "ground_state": {"method": "r²SCAN", "program": "dft", "energy_above_hull_meV_per_atom": 110, "magnetic_order": "none"}, "notes_on_the_results": {"notes": ["The plasma frequency is 5.39 eV in the ab plane and 7.14 along c, with a root mean square of 6.03. On their own k-mesh, these sums have 0.35 states per eV and atom at the Fermi level.", "The resistivity times λ is 12.5 × 10⁻¹⁶ Ω m² in the ab plane and 8.12 along c, with a harmonic mean of 10.6."]}, "run_times": {"this_property": ["r²SCAN single point with band energies (9 atoms, 375 k-points, bands at 78 k-points): 24 s on 4 vCPUs (Intel Xeon).", "r²SCAN single point with band energies, 10 runs (9 atoms, 375 k-points): from 8 s (bands at 210 k-points) to 70 s (bands at 1,170 k-points) on 16 vCPUs, summing to 3.8 min.", "BoltzTraP2, band interpolation and Boltzmann transport, 5 runs (9 atoms): from 12 s (6 bands, 78 irreducible k-points) to 74 s (7 bands, 2,730 irreducible k-points) on 4 vCPUs (AMD EPYC), summing to 2.3 min.", "Together these used 71 vCPU-minutes."]}}